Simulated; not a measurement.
{"material": "Ruddlesden–Popper Sr₄Ti₃O₁₀ with 1 Ca for Sr in 2 formula units, stress-free", "wanted": "its permittivity, soft modes and gap, as a capacitor's dielectric", "series": ["Ruddlesden–Popper Sr₄Ti₃O₁₀ with 1 M for Sr in 2 formula units, stress-free: M changes", "Ruddlesden–Popper Sr₄Ti₃O₁₀ with n times 1 Ca for Sr, in the lowest arrangement found, stress-free: the share changes"], "method": "Plane-wave PAW DFT in VASP 6.6.1 (a patched build, r10), at 0 K and without spin, in a neutral periodic cell, Sr₇CaTi₆O₂₀. It has a cutoff of 600 eV, mostly the GW potentials, a correction for Pulay stress, and 16 k-points, moved a quarter of a step off Γ. The learned potential PET-MAD relaxed all 2 distinct arrangements of the added and missing atoms. It then searched for distortions from 35 shaken starts, and PBEsol relaxed its lowest minimum. Each functional relaxed the atoms and the lattice itself, and went on downhill wherever a vibration at Γ was unstable, alone or with a strain, whose stiffness was taken from the learned potential. So only distortions with this cell's period were tried. Force constants are by central differences: along all 99 directions in PBEsol, and along the soft and polar ones (22 in r²SCAN+rVV10 and 24 in the LDA) in the others, with PBEsol's between the rest. Optical permittivities and Born charges are by perturbation theory, which VASP doesn't have for meta-GGAs. So each permittivity that is labelled r²SCAN+rVV10 has that functional's structure and forces, but PBEsol's optical part and Born charges on that structure. For fields of 1 MV/cm, the atoms are relaxed at fixed strain under the field's forces on their zero-field Born charges, with the symmetry that the field leaves. Gaps are on a finer mesh through Γ. A hybrid's is for the r²SCAN+rVV10 structure, as PBEsol's gap there plus the hybrid's change from it on a coarse mesh. The dielectric-dependent hybrid is PBE0 with its share of exact exchange set to 1 over PBEsol's mean optical permittivity there.", "definitions": "Permittivities are relative and at fixed strain, for one domain with classical ions at 0 K, and have no part from moving walls, hopping defects or carriers. a, b and c are the conventional axes of the ideal Ruddlesden–Popper structure, as this cell deforms them. Where it shears them, values along a, b and c are along the three perpendicular directions that lie nearest to them. A mean is a third of the trace. A numerical range is for every force constant being 0.1 eV/Å² stiffer or softer, and a permittivity is given as over a value where a direction that carries a dipole is too flat to resolve. The permittivity between two fields is the change in electric displacement over the change in field, each applied to the relaxed cell. An axis's soft mode is the lowest transverse vibration that gives at least a tenth of the ions' permittivity along it, or else the one that gives most. Where several give about a tenth, a slight change in the forces can change which that is. A negative frequency is an imaginary one. A polar distortion is one that allows a polarisation which the ions on their ideal sites wouldn't, and may be only a dopant's off-centring. Shifts are from the nearest ideal sites, less the anions' mean shift. Their polarisation has no part from the electrons, and includes that of the atoms that move around a dopant or vacancy, which isn't ferroelectricity. Space groups hold within 0.012 Å, and coordinations are Hoppe's effective ones. A cell's framework is the bonds of the cations on Ti's sites, up to 1.3 times each one's mean length. The cell counts as its phase while it keeps most of the ideal framework's bonds, gains few others, and keeps roughly its shape, so it may be tilted, distorted, or rebuilt around a dopant.", "known_errors": ["Against measurements, where the first method is judged by marks that were set beforehand. In these checks alone, a cell with any polar distortion counts as having a 1/ε of 0, since none of the measured crystals is ferroelectric.", "1/ε of titanates and KTaO₃ at room temperature, in r²SCAN+rVV10, PBEsol and the LDA: 5 values are off by a mean 46%, 61% and 32%, or with signs −43%, −61% and −12% (mark 20%). That misses. Scored again afterwards, with each polar cell's own permittivity: 5 values are off by a mean 36%, 42% and 32%, or with signs −33%, −41% and −12%.", "1/ε of rutile, titanates and BaZrO₃ under 50 K, in r²SCAN+rVV10, PBEsol and the LDA: 6 values are off by a mean 32%, 49% and 31%, or with signs −27%, −49% and −2.7% (mark 20%). That misses.", "1/ε between undoped oxides or their axes, in r²SCAN+rVV10, PBEsol and the LDA: 20 changes are off by 23%, 24% and 26% of their mean size (mark 50%); the sign is right in 20, 20 and 20 of 20 (mark 80%). That passes. Scored again afterwards, with each polar cell's own permittivity: 20 changes are off by 24%, 26% and 26% of their mean size; the sign is right in 20, 19 and 20 of 20.", "1/ε with doping or alloying, in rutile, perovskites and MgO, where Al in rutile has only a sign, in r²SCAN+rVV10, PBEsol and the LDA: 7 changes are off by 132%, 122% and 136% of their mean size (mark 50%); the sign is right in 8, 5 and 7 of 10 (mark 80%). That misses. Scored again afterwards, with each polar cell's own permittivity: 7 changes are off by 62%, 72% and 63% of their mean size; the sign is right in 8, 6 and 7 of 10.", "Whether a crystal, alloy or strained film is ferroelectric when cold, in r²SCAN+rVV10, PBEsol and the LDA: it's right in 17, 15 and 17 of 19 (mark 80%). That passes.", "SrTiO₃'s permittivity between ±1 MV/cm at room temperature, from a fit that is probably extrapolated, and which of two directions in rutile a field lowers more, in r²SCAN+rVV10, PBEsol and the LDA: 1 value is off by 39%, 54% and 17%, or with signs 39%, 54% and 17% (mark 30%); the sign is right in 1, 1 and 1 of 1 (mark 100%). That misses.", "Undoped oxides' soft modes at room temperature, in r²SCAN+rVV10, PBEsol and the LDA: 11 values are off by a mean 17%, 27% and 15%, or with signs −14%, −27% and −9% (mark 15%). That misses.", "Undoped oxides' lattice constants at room temperature, in r²SCAN+rVV10, PBEsol and the LDA: 12 values are off by a mean 0.2%, 0.3% and 1.2%, or with signs −0.2%, −0.3% and −1.2% (mark 0.5%). That passes.", "Undoped oxides' optical permittivity, which for the first method is PBEsol's on its structure, in r²SCAN+rVV10, PBEsol and the LDA: 7 values are off by a mean 15%, 16% and 15%, or with signs 15%, 16% and 15% (mark 10%). That misses.", "Undoped oxides' gaps, mostly optical ones, in HSE06, the dielectric-dependent hybrid, r²SCAN+rVV10, PBEsol and the LDA: 18 values are off by a mean 8%, 6%, 29%, 42% and 40%, or with signs −2.6%, 3.0%, −29%, −42% and −40% (mark 10%); 11 changes are off by 38%, 20%, 38%, 48% and 43% of their mean size (mark 50%); the sign is right in 10, 11, 10, 9 and 10 of 11 (mark 80%). That passes.", "A ferroelectric cell's permittivity is that of one frozen domain. So a dopant or strain that makes it more polar can lower it here, and yet raise it at room temperature, by bringing the Curie point nearer. No such permittivity has a check against measurements.", "A finer k-mesh moved a soft mode's force constant by up to 0.1 eV/Å² in rutile, anatase and SrTiO₃, which is about 3% of a permittivity of 100, and 30% of one of 1,000. Equivalent axes can differ by as much. Four cases were repeated whole on finer meshes, which moved their gaps by under 1%.", "In the first 63 repeats in Quantum ESPRESSO, with other potentials, PBEsol's 1/ε differed by a median 3%. Soft crystals differed more: KTaO₃'s permittivity was about 330 here and 2,500 there, and BaO's 109 and 75.", "A doped cell is one arrangement, and not an average over them. So the arrangement, and the cell's shape, can decide the sign of a change, and of a trend with the share.", "The learned potential slightly favours polar forms. Of the first 135 cells that were searched again from another seed, two ended lower, by 1 and 4 meV per formula unit. "], "doubts": ["Some of these results are doubtful; see the notes after them."], "static_permittivity_along_a_b_c": {"r²SCAN+rVV10": [169, 228, 40.8], "PBEsol": [226, 373, 42.4], "LDA": [128, 167, 37.3]}, "mean_static_permittivity": {"r²SCAN+rVV10": 146, "PBEsol": 214, "LDA": 111}, "principal_static_permittivities": {"r²SCAN+rVV10": [40.8, 168, 229], "PBEsol": [42.3, 219, 379], "LDA": [37.2, 125, 169]}, "optical_permittivity_along_a_b_c": {"PBEsol on the r²SCAN+rVV10 structure": [5.74, 5.74, 5.51], "PBEsol": [5.72, 5.72, 5.5], "LDA": [5.75, 5.74, 5.53]}, "along b (the most polarisable axis in PBEsol)": {"static_permittivity's_numerical_range": {"r²SCAN+rVV10": [206, 255], "PBEsol": [313, 465], "LDA": [154, 182]}, "permittivity_between_fields_of_±1_MV_per_cm": {"r²SCAN+rVV10": 142, "PBEsol": 165, "LDA": 127}, "polarisation_gained_in_each_field_uC_per_cm2": {"r²SCAN+rVV10": [12.8, 12.25], "PBEsol": [16.13, 12.94], "LDA": [11.74, 10.55]}, "energy_stored_in_each_field_J_per_cm3": {"r²SCAN+rVV10": [5.27, 5.04], "PBEsol": [5.82, 4.9], "LDA": [5.25, 4.59]}}, "soft_mode_along_a_b_c_per_cm": {"r²SCAN+rVV10": [87, 76, 187], "PBEsol": [59, 59, 181], "LDA": [134, 87, 193]}, "its_share_of_the_ions'_permittivity": {"r²SCAN+rVV10": [0.19, 0.15, 0.17], "PBEsol": [0.11, 0.52, 0.18], "LDA": [0.25, 0.18, 0.16]}, "the_cell's_lowest_and_highest_optical_vibration_per_cm": {"PBEsol": [54, 814]}, "gap_eV": {"r²SCAN+rVV10": 2.29, "PBEsol": 1.91, "LDA": 1.92, "HSE06": 3.43, "dielectric-dependent hybrid": 3.49}, "dielectric-dependent_hybrid's_share_of_exact_exchange": 0.177, "space_group": {"r²SCAN+rVV10": "P1, with a polar distortion", "PBEsol": "P1, with a polar distortion", "LDA": "P1, with a polar distortion"}, "a_b_c_A": {"r²SCAN+rVV10": [3.892, 3.889, 27.875], "PBEsol": [3.89, 3.885, 27.779], "LDA": [3.854, 3.847, 27.516]}, "angles_deg": {"r²SCAN+rVV10": [90.0, 89.9, 90.0], "PBEsol": [89.9, 89.8, 90.1], "LDA": [89.9, 89.8, 90.1]}, "volume_per_formula_unit_A3": {"r²SCAN+rVV10": 210.94, "PBEsol": 209.89, "LDA": 203.98}, "mean_polar_shift_of_Ti_along_a_b_c_A": {"r²SCAN+rVV10": [-0.022, -0.002, -0.002], "PBEsol": [-0.026, -0.009, -0.001], "LDA": [-0.019, -0.004, -0.002]}, "polarisation_of_the_ions'_shifts_by_formal_charges_uC_per_cm2": {"r²SCAN+rVV10": 3.9, "PBEsol": 4.6, "LDA": 3.7}, "mean_angle_at_the_anions_that_join_octahedra_deg": {"r²SCAN+rVV10": 174.5, "PBEsol": 172.5, "LDA": 171.8}, "what_explains_them_in_r²SCAN+rVV10": {"by_element": {"Sr": {"mean_bond_A": 2.697, "shortest_bond_A": 2.425, "coordination": 10.3, "largest_shift_A": 0.05, "mean_PBEsol_born_charge_along_a_b_c_e": [2.47, 2.47, 2.61]}, "Ca": {"mean_bond_A": 2.522, "shortest_bond_A": 2.413, "coordination": 7.2, "largest_shift_A": 0.17, "mean_PBEsol_born_charge_along_a_b_c_e": [2.4, 2.33, 2.99]}, "Ti": {"mean_bond_A": 1.95, "shortest_bond_A": 1.903, "coordination": 6.0, "largest_shift_A": 0.1, "mean_PBEsol_born_charge_along_a_b_c_e": [7.07, 7.09, 6.19]}, "O": {"largest_shift_A": 0.26, "mean_PBEsol_born_charge_along_a_b_c_e": [-3.11, -3.11, -2.92]}}, "framework's_bonds": {"ideal": 36, "lost": 0, "new": 0}, "valence_edge": {"over_the_mean_potential_at_the_oxygen_cores_eV": 122.1, "elements'_shares": {"O": 0.98}}, "conduction_edge": {"over_the_mean_potential_at_the_oxygen_cores_eV": 124.39, "elements'_shares": {"Ti": 0.95}}}, "changes": {"from": "Ruddlesden–Popper Sr₄Ti₃O₁₀, stress-free", "1000 over the mean static permittivity": {"r²SCAN+rVV10": 1.5, "PBEsol": 2.7, "LDA": 2.3, "methods_agree_on_the_sign": "yes"}, "the permittivity between fields of ±1 MV/cm along the most polarisable axis": {"r²SCAN+rVV10": -5.0, "PBEsol": -7.0, "LDA": -8.0, "methods_agree_on_the_sign": "yes"}, "the gap, in eV": {"r²SCAN+rVV10": 0.02, "PBEsol": 0.04, "LDA": 0.04, "HSE06": 0.03, "dielectric-dependent hybrid": 0.04, "methods_agree_on_the_sign": "too close to tell"}}, "second_code": {"method": "PBEsol in Quantum ESPRESSO 7.5, with PseudoDojo's norm-conserving potentials at 100 Ry, on VASP's PBEsol structure and k-points. It has its own optical permittivity, Born charges and forces, with the ions free only along VASP's responses to fields. A negative inverse means that this structure is unstable there.", "1000_over_each_principal_static_permittivity": {"VASP": [2.6, 4.6, 23.6], "Quantum ESPRESSO": [3.1, 5.0, 23.8]}, "mean_optical_permittivity": {"VASP": 5.64, "Quantum ESPRESSO": 5.59}, "its_pressure_less_VASP's_GPa": -0.5}, "r²SCAN+rVV10_structure": {"cell_A": [[3.891, 3.887, 0.005], [3.894, -3.89, 0.004], [-1.962, -1.946, -13.94]], "fractional_positions": {"Sr": "0.2021 0.5009 0.4064; 0.0690 0.5004 0.1375; 0.2969 0.0014 0.5931; 0.5681 0.9994 0.1384; 0.4319 0.0002 0.8621; 0.7954 0.4979 0.5932; 0.9323 0.5011 0.8619", "Ca": "0.6804 0.9803 0.4027", "Ti": "0.3592 0.5003 0.7188; 0.1355 0.9961 0.2825; 0.8597 0.9999 0.7171; 0.9992 0.0008 0.9999; 0.6368 0.4954 0.2828; 0.5013 0.4993 0.0007", "O": "0.1103 0.2505 0.7233; 0.1086 0.7513 0.7169; 0.2893 0.4891 0.5805; 0.4252 0.5143 0.8605; 0.3823 0.2606 0.2816; 0.6118 0.2488 0.7244; 0.2402 0.9840 0.4197; 0.7881 0.0102 0.5752; 0.0601 0.0209 0.1402; 0.9361 0.9870 0.8601; 0.2584 0.2433 0.9982; 0.3975 0.7611 0.2713; 0.6103 0.7499 0.7182; 0.2471 0.7434 0.0071; 0.9007 0.7402 0.2778; 0.8799 0.2334 0.2922; 0.7009 0.5366 0.4198; 0.5844 0.4829 0.1402; 0.7446 0.7592 0.0023; 0.7562 0.2595 0.9933"}}, "notes_on_the_results": {"doubts": ["In r²SCAN+rVV10, PBEsol and the LDA the cell is polar, so its permittivity may be a frozen ferroelectric's, and far from that at room temperature."]}, "run_times": ["a search with the learned potential PET-MAD (34 atoms): 223 s on 16 vCPUs (AMD EPYC).", "PBEsol permittivity and Born charges by perturbation theory in Quantum ESPRESSO (34 atoms): 3,110 s on 32 vCPUs (AMD EPYC).", "PBEsol forces on displaced atoms in Quantum ESPRESSO, 3 runs (34 atoms): 755 to 807 s each on 32 vCPUs (AMD EPYC)."]}